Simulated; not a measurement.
{"formula": "KGaSnSe4", "space_group": "I222", "property": "relaxed structure and ground state", "method": {"name": "PBE", "program": "dft", "in_general": "The crystal is relaxed with density functional theory in a plane-wave PAW code, using PBE, a GGA functional, with spin. DFT starts from a learned potential's guess (PET-MAD or PET-OMat) where that lies near the starting structure, and from the starting structure too where the guess goes far. A few collinear magnetic orders are tried wherever a moment survives, and the relaxation keeps the starting symmetry unless such an order lowers it. All this is at 0 K, for perfectly ordered crystals, without zero-point energy, spin–orbit coupling, a Hubbard U or long-range dispersion forces.", "caveats": ["The real crystal is tetragonal, of the TlSe type, with Ga and Sn mixed on one site and half its K sites empty. This is an ordered model of it, in I222."]}, "structure": {"cell": {"a": 6.525, "b": 8.538, "c": 8.492}, "sites": [["K", "2a", 0, 0, 0], ["Ga", "2c", 0, 0, 0.5], ["Sn", "2d", 0, 0.5, 0], ["Se", "8k", 0.2374, 0.1609, 0.6566]], "relaxed_in": "PBE", "starting_structure": "a guess, made by ordering the partly filled sites of an entry of the Crystallography Open Database", "before_relaxation": {"space_group": "I222", "cell": {"a": 6.403, "b": 8.186, "c": 8.186}, "sites": [["K", "2a", 0, 0, 0], ["Ga", "2c", 0, 0, 0.5], ["Sn", "2d", 0, 0.5, 0], ["Se", "8k", 0.235, 0.1625, 0.6625]]}}, "values": {"volume_Å3_per_atom": 33.79, "density_g_per_cm3": 3.81, "formation_energy_eV_per_atom": -0.716, "band_gap_eV": 1.69, "least_direct_gap_eV": 1.69, "magnetic_order": "none"}, "notes_on_the_results": {"notes": ["Relaxed KGaSnSe₄: space group I222, 7 atoms in the primitive cell, 33.79 Å³ per atom, 3.81 g/cm³", "Neighbours: K has 8 Se (4 at 3.58 and 4 at 3.62 Å). Ga has 4 Se at 2.46 Å [GaSe₄ tetrahedron, angles 102 to 115°]. Sn has 4 Se at 2.57 Å [SnSe₄ tetrahedron, angles 96 to 118°]. Se has 1 Ga at 2.46 Å, 1 Sn at 2.57 Å (Ga–Se–Sn 81°) and 2 K at 3.58 and 3.62 Å. The shortest Ga–Sn distance is 3.26 Å.", "Formation energy: −0.716 eV per atom, from bcc K (space group Im-3m), α-Ga (space group Cmce), grey Sn (space group Fd-3m) and trigonal Se (space group P3_121).", "Magnetism: no moments survive from a start with parallel spins.", "Band gap (PBE): 1.69 eV, direct, at the zone-boundary point k = (0, 1, 0). Here k is in the reciprocal axes of the conventional cell."]}, "run_times": {"this_calculation": ["The learned potential PET-MAD, first guess at the structure, which DFT may not use (7 atoms): 12 s on 4 vCPUs (AMD EPYC).", "PBE single point, 2 runs (7 atoms): 8 s (45 k-points, spin-polarised) and 10 s (192 k-points) on 4 vCPUs (AMD EPYC).", "PBE relaxation (7 atoms, 45 k-points, 6 steps): 10 s on 4 vCPUs (AMD EPYC).", "PBE single point with band energies, 2 runs (7 atoms, 45 k-points): 5 s (bands at 4 k-points) and 12 s (bands at 51 k-points) on 4 vCPUs (AMD EPYC).", "Together these used 3.8 vCPU-minutes."]}}